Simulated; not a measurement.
{"formula": "K2FeSe2", "space_group": "Ibam", "property": "orbital make-up of the electronic states", "method": {"name": "r²SCAN+rVV10, with Löwdin's projections of the states", "program": "our DFT code", "known_error": "In our tests on 61 crystals, our DFT code and VASP agreed within 0.05 eV on a centre and 1 point on a share nine times in ten, but another choice of orbitals often changes a share by 10 to 60% of itself, and typically moves a centre by 0.1 eV, or by 0.3 for an early metal's d and 0.7 for a metal's p."}, "notes": ["Our DFT code projects the states on free atoms' orbitals, made orthogonal by Löwdin's method, and our own script averages over energy, so counts and shares are approximate.", "A shell's centre is the mean energy of the middle 80% of its filled states, over all its element's atoms, and its marks are the means around their 10% and 90% points. Its count includes its share of the bonds, so a formally empty shell has one too.", "Energies are from the valence-band top, and states are counted down to −12 eV, or −17 for K 3p and Se 4p. A shell may have gaps between its marks, so its centre is a mean and needn't be a level. Weight in a distant band can pull a mark far out, and the centre too.", "The shares of the highest filled and the lowest empty state are means over any states that are degenerate with them. Those within 0.3 eV can differ, since a flatter band nearby can outweigh that state.", "The rest of the states lies in shells that aren't named, such as most elements' outer s, or in no orbital, as between the atoms. Most metals' empty p shells aren't projected on, so their neighbours' counts and shares take in part of that weight.", "These states are calculated without spin–orbit coupling, which would split Se 4p.", "The remaining notes are on the crystal's structure and ground state.", "Without a U, the gap in r²SCAN+rVV10 of a compound with moments on an open d shell can be several times too narrow.", "r²SCAN+rVV10 can choose the wrong magnetic order, or give one to a crystal that really has none.", "r²SCAN puts the magnetic metals Cr, Fe and Co too low in energy beside many of their compounds, so this crystal's energy above the hull may be too high."], "values": {"filled_shells": {"K 3p": {"electrons_per_atom": 6.0, "centre_eV": -14.42, "lower_mark_eV": -14.6, "upper_mark_eV": -14.3}, "Fe 3d": {"electrons_per_atom": 6.4, "centre_eV": -2.95, "lower_mark_eV": -4.4, "upper_mark_eV": -0.2}, "Se 4p": {"electrons_per_atom": 5.2, "centre_eV": -2.6, "lower_mark_eV": -4.3, "upper_mark_eV": -1.1}}, "shares_within_0.3_eV_of_the_valence_band_top_percent": {"Fe 3d": 90, "Se 4p": 3, "the rest": 7}, "shares_within_0.3_eV_of_the_conduction_band_bottom_percent": {"Fe 3d": 79, "Se 4p": 14, "the rest": 7}, "shares_of_the_highest_filled_state_percent": {"Fe 3d": 92, "Se 4p": 1, "the rest": 7}, "shares_of_the_lowest_empty_state_percent": {"Fe 3d": 88, "the rest": 11}}, "structure": {"cell": {"a": 6.999, "b": 13.13, "c": 6.159}, "sites": [["K", "8j", 0.1664, 0.3542, 0], ["Fe", "4a", 0, 0, 0.25], ["Se", "8j", 0.1937, 0.1044, 0]], "relaxed_in": "r²SCAN+rVV10", "starting_structure": "a calculated one from the Open Quantum Materials Database"}, "ground_state": {"method": "r²SCAN+rVV10", "program": "our DFT code", "energy_above_hull_meV_per_atom": 11, "magnetic_order": "antiferromagnetic"}, "notes_on_the_results": {"notes": ["The highest energy at which K 3p holds most of the states is −14.29 eV, and the next band begins 1.05 eV above that."]}, "run_times": {"this_property": ["Our DFT code, r²SCAN+rVV10 single point with density of states (20 atoms, 48 k-points, 360-point k-mesh for the density of states, spin-polarised): 98 s on 16 vCPUs (Intel Xeon)."]}}